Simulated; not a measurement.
{"formula": "Sr2ZnSbP", "space_group": "P2_1/m", "property": "point defect", "of": {"defect": "P on Sb's site"}, "method": {"name": "HSE06 supercell at one k-point, with the atoms held where r²SCAN+rVV10 left them after a search in PBEsol, and corrected for its size", "program": "VASP 6.6.1, with our DFT code for the band gap and the permittivities, and pydefect 0.10.1 for the correction"}, "notes": ["Charges from +2 to −2 were calculated, in a supercell of 50 atoms whose images lie 11.1 Å apart. There, at one mean-value k-point, away from Γ, VASP relaxed 16 defect structures with PBEsol, and then, with r²SCAN+rVV10, the best at each charge that the defect held. A relaxation stops, often at its first step in the second functional, once it is predicted to gain under 4 meV more in the first or 8 meV in the second, and that gain is counted. One that runs out of steps may have up to 50 meV left. The size correction (after Kumagai and Oba) uses a static permittivity of 12.8 to 18.1 by axis.", "An electron that might trap itself beside it wasn't sought. Only the nearest neighbours are listed, so longer bonds may be left out.", "The remaining notes are on the crystal's structure and ground state.", "Without spin–orbit coupling, a narrow gap in r²SCAN+rVV10 of a compound of Sb, Te, Hg or Tl can be too wide as well as too narrow."], "values": {"host_band_gap_eV": 0.99, "stable_charges": [0], "transition_levels": []}, "structure": {"cell": {"a": 7.528, "b": 4.423, "c": 9.309, "beta": 106.76}, "sites": [["Sr", "2e", 0.1894, 0.25, 0.3951], ["Sr", "2e", 0.2263, 0.25, 0.9698], ["Zn", "2e", 0.5143, 0.25, 0.7379], ["Sb", "2e", 0.6901, 0.25, 0.3018], ["P", "2e", 0.8259, 0.25, 0.8234]], "relaxed_in": "r²SCAN+rVV10", "starting_structure": "a calculated one from the Alexandria database"}, "ground_state": {"method": "r²SCAN+rVV10", "program": "our DFT code", "energy_above_hull_meV_per_atom": 9, "magnetic_order": "none"}, "notes_on_the_results": {"notes": ["VASP then ran HSE06 on one of the defect's structures and on the perfect cell, with the atoms held. Those are the states that were stable in r²SCAN or might become so, and the hybrid hasn't tested any other charge. The valence-band top is the perfect cell's highest level, moved by r²SCAN's step from its k-point to the true top, and the gap of 1.0 eV is HSE06's by our DFT code. These values leave out spin–orbit coupling, which narrows the ground state's gap by 0.03 eV.", "The defect is neutral at every Fermi level, with no level found in the gap. No positive state was found to be stable in the gap. No negative state was found to be stable in the gap.", "Counting from the valence-band top, the study from r²SCAN+rVV10's energies, in the same gap, has no level in the gap.", "At a charge of 0, it has 2 Zn at 2.38 Å and 5 Sr at 3.40 to 3.56 Å, where Sb had 2 Zn at 2.66 Å and 5 Sr at 3.49 to 3.61 Å."], "on_the_method": {"known_error": "This sort of defect wasn't checked systematically, but donors' levels deeper than 0.1 eV were 0.3 eV from measured ones on average, and anion vacancies' 0.5 eV."}}, "run_times": {"this_property": ["Our DFT code, r²SCAN single point, 2 runs (10 atoms): 16 s (36 k-points) and 20 s (140 k-points) on 4 vCPUs (AMD EPYC).", "Our DFT code, r²SCAN single point with band energies (10 atoms, 72 k-points, bands at 134 k-points): 14 s on 16 vCPUs (AMD EPYC).", "Our DFT code, r²SCAN single point with band energies, 2 runs (10 atoms, 72 k-points): 12 s (bands at 16 k-points) and 14 s (bands at 15 k-points) on 4 vCPUs (AMD EPYC).", "Our DFT code, HSE06 single point with band energies (10 atoms, 48 k-points, bands at 1 k-point): 1.7 min on 16 vCPUs (Intel Xeon).", "Our DFT code, r²SCAN single point with band energies (10 atoms, 72 k-points, bands at 4 k-points): 16 s on 4 vCPUs (Intel Xeon).", "Our DFT code, r²SCAN DFPT Γ-point phonons, permittivity and Born charges with their ground state (10 atoms, 72 k-points, 216-point k-mesh for the density and further k-points of its own for the field's response): 2.6 min on 16 vCPUs (Intel Xeon).", "pydefect, finite-size charge corrections, 13 runs: 1 to 3 s each on 4 vCPUs (AMD EPYC), summing to 24 s.", "Its runs, timed or not, include those on the perfect crystal, and the semilocal search for the defect's structures."]}}